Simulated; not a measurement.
{"formula": "BaSrNI", "space_group": "R-3m", "property": "electric field gradients and quadrupole couplings", "method": {"name": "r²SCAN+rVV10", "program": "dft", "known_error": "In our tests on 74 crystals, 83 quadrupole couplings of various elements lay typically 10% from the measured ones, and within 25% four times in five, though small ones can be far off."}, "notes": ["The gradients are for atoms at rest. Vzz is the tensor's principal value of largest size. A coupling is the size of eQVzz/h, for the isotope's tabulated quadrupole moment Q (Stone, IAEA, INDC(NDS)-0833, 2021). A site's number counts its element's sites in the structure's order.", "Spin–orbit coupling is left out, which can move the gradients at and beside I. In our tests it moved some heavy elements' by next to nothing, and Bi's in Bi₂Se₃ by over half.", "The remaining notes are on the crystal's structure and ground state.", "The gap in r²SCAN+rVV10 is typically 20 to 30% too narrow, by our tests."], "structure": {"cell": {"a": 4.078, "c": 48.019}, "sites": [["Ba", "6c", 0, 0, 0.1097], ["Sr", "6c", 0, 0, 0.3856], ["N", "6c", 0, 0, 0.2543], ["I", "3a", 0, 0, 0], ["I", "3b", 0, 0, 0.5]], "relaxed_in": "r²SCAN+rVV10", "starting_structure": "a calculated one, made by putting other elements into a structure from the Materials Project or the Crystallography Open Database and relaxing it with the learned potential PET-OMat"}, "values": {"sites": {"Ba": {"Vzz_1e21_V_per_m2": -1.67, "asymmetry": 0.0, "isotope": "137Ba", "quadrupole_coupling_size_MHz": 9.51, "highest_NQR_line_MHz": 4.75}, "Sr": {"Vzz_1e21_V_per_m2": 4.44, "asymmetry": 0.0, "isotope": "87Sr", "quadrupole_coupling_size_MHz": 32.8, "highest_NQR_line_MHz": 5.46}, "N": {"Vzz_1e21_V_per_m2": 0.96, "asymmetry": 0.0, "isotope": "14N", "quadrupole_coupling_size_MHz": 0.472, "highest_NQR_line_MHz": 0.354}, "I1": {"Vzz_1e21_V_per_m2": 14.7, "asymmetry": 0.0, "Vzz_axis": "along c", "isotope": "127I", "quadrupole_coupling_size_MHz": 245, "highest_NQR_line_MHz": 73.5}, "I2": {"Vzz_1e21_V_per_m2": 16.0, "asymmetry": 0.0, "Vzz_axis": "along c", "isotope": "127I", "quadrupole_coupling_size_MHz": 267, "highest_NQR_line_MHz": 80.1}}}, "ground_state": {"method": "r²SCAN+rVV10", "program": "dft", "energy_above_hull_meV_per_atom": 7, "magnetic_order": "none"}, "notes_on_the_results": {"notes": ["By Löwdin's projections, I1's p orbital along the axis of Vzz holds 1.70 electrons, and the two across it 1.79 each on average; I2's p orbital along the axis of Vzz holds 1.70 electrons, and the two across it 1.81 each on average. These counts move charge from anions to cations, so they compare only between sites with like neighbours, and to about 0.03 electron. In our tests an imbalance of under 0.2 electron followed the gradient poorly."]}, "run_times": {"this_property": ["r²SCAN+rVV10 single point with electric field gradients (8 atoms, 196 k-points): 20 s on 4 vCPUs (Intel Xeon).", "r²SCAN+rVV10 single point (8 atoms, 196 k-points): 11 s on 4 vCPUs (AMD EPYC).", "Together these used 2.1 vCPU-minutes."]}}